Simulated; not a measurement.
{"formula": "Y5SbSe5", "space_group": "C2/m", "property": "relaxed structure and formation energy", "method": {"name": "r²SCAN+rVV10", "program": "dft"}, "notes": ["A learned potential took the relaxation's first steps, and DFT finished it. No distortion of lower symmetry was looked for, except any that an order of spins or orbitals brings, so the crystal may be unstable against one.", "The values with spin–orbit coupling rest on a further run, with no atom moved. All the others leave it out.", "The hull is built from a list of measured and predicted phases of these elements, in the same method. Most of those were relaxed by a learned potential and then loosely by DFT, which in a few left the potential's cell as it was.", "In our tests the cohesive energies of 22 transition metals missed by 0.4 eV per atom on average, and a compound carries its elements' errors in proportion.", "The states at the Fermi level are averaged over about 0.1 eV.", "A label such as Y1 counts that element's sites, in the structure's order.", "The formation energy is relative to hcp Y (ferromagnetic in r²SCAN+rVV10, unlike the real metal; the moments lower that metal by about 40 meV per Y atom), rhombohedral Sb and trigonal Se.", "Our list of phases has no other structure of this formula, so none was compared."], "structure": {"cell": {"a": 12.948, "b": 5.826, "c": 8.227, "beta": 108.24}, "sites": [["Y", "2a", 0, 0, 0], ["Y", "4i", 0.332, 0, 0.6569], ["Y", "4i", 0.3345, 0, 0.1784], ["Sb", "2b", 0, 0.5, 0], ["Se", "2d", 0, 0.5, 0.5], ["Se", "4i", 0.1644, 0, 0.3351], ["Se", "4i", 0.1708, 0, 0.8375]], "relaxed_in": "r²SCAN+rVV10", "before_relaxation": {"source": "a calculated one from the Alexandria database", "space_group": "C2/m", "cell": {"a": 13.022, "b": 5.877, "c": 8.278, "beta": 108.32}, "sites": [["Y", "2a", 0, 0, 0], ["Y", "4i", 0.3317, 0, 0.6566], ["Y", "4i", 0.3339, 0, 0.178], ["Sb", "2b", 0, 0.5, 0], ["Se", "2d", 0, 0.5, 0.5], ["Se", "4i", 0.164, 0, 0.3345], ["Se", "4i", 0.1706, 0, 0.8375]]}}, "values": {"formation_energy_eV_per_atom": -2.006, "energy_above_hull_meV_per_atom": 26, "cohesive_energy_eV_per_atom": 5.46, "band_gap_eV": 0.0, "states_at_fermi_level_per_eV_per_atom": 0.3, "unenhanced_sommerfeld_coefficient_mJ_per_K2_per_mol_of_atoms": 0.7, "density_g_per_cm3": 5.42, "volume_Å3_per_atom": 26.79, "magnetic_order": "none", "formation_energy_with_spin_orbit_eV_per_atom": -2.005, "band_gap_with_spin_orbit_eV": 0.0, "states_at_fermi_level_with_spin_orbit_per_eV_per_atom": 0.3, "dimensions_of_bonding": 3, "is_polar": false, "nearest_neighbours_Å": {"Y–Se": 2.84, "Y–Sb": 2.91}, "neighbours": {"Y1": "4 Se (2 at 2.91 and 2 at 2.92 Å) and 2 Sb at 2.91 Å", "Y2 and Y3": "5 Se at 2.84 to 2.94 Å and 1 Sb at 2.95 to 2.98 Å", "Sb": "6 Y (2 at 2.91, 2 at 2.95 and 2 at 2.98 Å) [octahedron]", "Se1": "4 Y (2 at 2.84 and 2 at 2.86 Å)", "Se2": "5 Y (1 at 2.85, 1 at 2.88 and 3 at 2.91 Å)", "Se3": "5 Y (4 at 2.92 and 1 at 2.94 Å)"}, "shortest_distances_of_other_pairs_Å": {"Y–Y": 3.95}, "lowest_mixture_of_other_formulas": [{"formula": "Y5Se6", "space_group": "C2/m", "share_of_atoms": 0.4, "formation_energy_eV_per_atom": -2.163, "structure_is_from": "Alexandria"}, {"formula": "Y3Se4", "space_group": "C2/m", "share_of_atoms": 0.382, "formation_energy_eV_per_atom": -2.182, "structure_is_by_analogy": true}, {"formula": "Y6Sb5Se", "space_group": "C2/m", "share_of_atoms": 0.218, "formation_energy_eV_per_atom": -1.53, "structure_is_from": "Alexandria"}], "energy_above_that_mixture_meV_per_atom": 26}, "notes_on_the_results": {"notes": ["Through its 4 Se, Y1 shares edges with 2 Y, and corners with 12 Y (Y–Se–Y 91 to 178°). Through its 5 Se, Y2 shares edges with 5 Y, and corners with 9 Y (Y–Se–Y 91 to 180°). Through its 5 Se, Y3 shares edges with 6 Y, and corners with 7 Y (Y–Se–Y 91 to 180°). That count leaves out Sb.", "The relaxed crystal is itself among the listed phases, one from Alexandria.", "No lower state came from starting with parallel spins."], "on_the_method": {"known_error": "On compounds with a large volume per atom in our tests, it missed measured formation enthalpies by 0.06 eV per atom and volumes by 1.7% on average. Its competing phases and elements may have used any of our builds. Put on one zero, their energies agreed within 0.13 meV per atom in nine of ten, but about one magnetic run in fifty ended in another state."}}, "run_times": {"relaxation_and_ground_state": ["The learned potential PET-MAD, first guess at the structure, which DFT may not use (11 atoms): 15 s on 4 vCPUs (AMD EPYC).", "r²SCAN+rVV10 single point (11 atoms, 36 k-points, spin-polarised): 17 s on 4 vCPUs (AMD EPYC).", "r²SCAN+rVV10 single point, 4 runs (11 atoms): from 7 s (120 k-points, light settings) to 12 s (288 k-points) on 16 vCPUs (AMD EPYC), summing to 39 s.", "r²SCAN+rVV10 relaxation (11 atoms, 162 k-points, 5 steps): 16 s on 16 vCPUs (AMD EPYC).", "r²SCAN+rVV10 single point with band energies (11 atoms, 180 k-points, bands at 252 k-points): 20 s on 16 vCPUs (AMD EPYC).", "r²SCAN+rVV10 single point with density of states (11 atoms, 75 k-points, 600-point k-mesh for the density of states): 14 s on 16 vCPUs (AMD EPYC).", "r²SCAN+rVV10+SOC single point with density of states (11 atoms, 75 k-points, 600-point k-mesh for the density of states): 40 s on 16 vCPUs (AMD EPYC).", "Together these used 37 vCPU-minutes."]}}